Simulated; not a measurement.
{"formula": "CH4N3Rb", "space_group": "Pnma", "property": "quasiparticle band gap", "method": {"name": "G₀W₀ from r²SCAN, without phonons or spin–orbit coupling, but for the values that name the coupling", "program": "dft", "known_error": "In our tests on 44 semiconductors without heavy atoms, none an oxide, G₀W₀ from r²SCAN missed the measured band gap by 0.15 eV on average, and was more often too wide."}, "notes": ["For the gap with spin–orbit coupling, each band edge is moved as the coupling moves it in r²SCAN.", "Excitons absorb light below this gap: by some tens of meV in a covalent semiconductor, by up to several tenths of an eV in an oxide, and by 1 to 4 eV where molecular ions or separate groups, such as NO₂⁻ or VO₄³⁻, hold them.", "The DFT code gives the quasiparticle levels, and our own scripts extrapolate them in plane waves and k-points and interpolate them onto a denser mesh of k-points."], "values": {"band_gap_eV": 6.62, "gap_type": "direct", "valence_top_at": "Γ", "conduction_bottom_at": "Γ", "least_direct_gap_eV": 6.62, "numerical_error_eV": 0.07, "quasiparticle_weight_at_valence_top": 0.79, "quasiparticle_weight_at_conduction_bottom": 0.85, "gap_between_the_same_states_in_r²SCAN_eV": 4.64, "gap_between_the_same_states_with_bare_exchange_eV": 12.5, "band_gap_with_spin_orbit_eV": 6.62, "least_direct_gap_with_spin_orbit_eV": 6.62}, "structure": {"cell": {"a": 6.871, "b": 6.976, "c": 7.408}, "sites": [["Rb", "4c", 0.0261, 0.25, 0.074], ["C", "4c", 0.1424, 0.25, 0.6275], ["N", "4c", 0.0198, 0.25, 0.48], ["N", "8d", 0.1969, 0.0765, 0.6861], ["H", "8d", 0.0476, 0.6262, 0.56], ["H", "8d", 0.2031, 0.593, 0.2866]], "relaxed_in": "r²SCAN+rVV10", "starting_structure": "a measured one from the Crystallography Open Database"}, "ground_state": {"method": "r²SCAN+rVV10", "program": "dft", "energy_above_hull_meV_per_atom": 0, "band_gap_eV": 4.56, "magnetic_order": "none"}, "notes_on_the_results": {"notes": ["G₀W₀ starts from r²SCAN without rVV10, whose gap on this structure is 4.63 eV.", "On 16 k-points, with the screening and the empty bands cut off at 100 eV, G₀W₀'s gap is an unconverged 6.23 eV. Extrapolating the mesh, from 8 and 16 points, changes that by −0.01 eV. Extrapolating the basis, by runs with harder PAW files and cutoffs of up to 260 eV on a coarser mesh, and by a remainder that is fitted to higher cutoffs in small cells, changes it by +0.40 eV. The numerical error is about ±0.07 eV, mostly from the basis.", "Spin–orbit coupling changes r²SCAN's gap by under 0.02 eV."]}, "run_times": {"this_property": ["G₀W₀@r²SCAN quasiparticle energies with their ground state, 4 runs (36 atoms): from 17 s (2 k-points, 870 bands, 100 eV screening cutoff) to 72 s (2 k-points, 1,773 bands, 165 eV screening cutoff) on 4 vCPUs (Intel Xeon), summing to 2.9 min.", "G₀W₀@r²SCAN quasiparticle energies with their ground state, 2 runs (36 atoms): 42 s (16 k-points, 870 bands, 100 eV screening cutoff) and 1.7 min (2 k-points, 3,444 bands, 260 eV screening cutoff) on 16 vCPUs (Intel Xeon).", "r²SCAN+rVV10 single point with band energies (36 atoms, 36 k-points, bands at 2 k-points): 19 s on 4 vCPUs (Intel Xeon).", "r²SCAN single point (36 atoms, 36 k-points): 13 s on 4 vCPUs (AMD EPYC).", "r²SCAN single point (36 atoms, 120 k-points): 9 s on 16 vCPUs (AMD EPYC).", "r²SCAN single point with band energies, 3 runs (36 atoms, 36 k-points): from 6 s (bands at 10 k-points) to 12 s (bands at 67 k-points) on 16 vCPUs (AMD EPYC), summing to 26 s.", "r²SCAN+SOC single point with band energies (36 atoms, 36 k-points, with a search for the band edges over many further k-points): 28 s on 16 vCPUs (Intel Xeon).", "Together these used 68 vCPU-minutes."]}}